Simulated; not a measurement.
{"formula": "CsPaIrO6", "space_group": "Imma", "property": "relaxed structure and formation energy", "method": {"name": "r²SCAN", "program": "dft", "known_error": "On compounds of Pa to Cm in our tests, with or without rVV10, it missed over 50 measured formation enthalpies by 0.07 to 0.08 eV per atom and 147 volumes by 2.2% on average. Its competing phases and elements may have used any of our builds. Put on one zero, their energies agreed within 0.13 meV per atom in nine of ten, but about one magnetic run in fifty ended in another state."}, "notes": ["The values with spin–orbit coupling rest on a further run, with no atom moved and the spins started along c. All the others leave it out. With Pa to Cm we haven't tested the coupling's effect on the formation energy against measurement, and it can differ much between functionals and between programs.", "The hull is built from a list of measured and predicted phases of these elements, in the same method. Most of those were relaxed by a learned potential and then loosely by DFT, which in a few left the potential's cell as it was.", "In our tests the cohesive energies of 22 transition metals missed by 0.4 eV per atom on average, and a compound carries its elements' errors in proportion.", "In our tests the cohesive energies of Th to Cm missed by up to 1 eV per atom.", "A label such as O1 counts that element's sites, in the structure's order.", "The formation energy is relative to bcc Cs, tetragonal Pa, fcc Ir and O₂ molecules.", "Our list of phases has no other structure of this formula, so none was compared.", "Few compounds of Pa have been made, so a missing competing phase is likelier than usual.", "Protactinium has no stable isotope, so this crystal is radioactive.", "Its two gaps alone don't show whether spin–orbit coupling has inverted the bands.", "With spin–orbit coupling a gap in r²SCAN is usually too narrow, unless the bands are inverted, so it needn't be nearer the real one than the gap without.", "The magnetic orders were compared without spin–orbit coupling, which is strong on Ir, and can change which is lowest.", "r²SCAN can choose the wrong magnetic order, or give one to a crystal that really has none."], "caution": "Some of these results are doubtful; see the notes after them.", "values": {"formation_energy_eV_per_atom": -2.155, "energy_above_hull_meV_per_atom": 29, "cohesive_energy_eV_per_atom": 5.62, "band_gap_eV": 0.46, "gap_is_direct": false, "least_direct_gap_eV": 0.53, "density_g_per_cm3": 6.88, "volume_Å3_per_atom": 17.48, "magnetic_order": "antiferromagnetic", "kind_of_order_is_decided_in_this_method": true, "net_moment_μB_per_formula_unit": 0.0, "formation_energy_with_spin_orbit_eV_per_atom": -2.179, "band_gap_with_spin_orbit_eV": 0.15, "dimensions_of_bonding": 3, "is_polar": false, "nearest_neighbours_Å": {"Ir–O": 1.89, "Pa–O": 2.15, "Cs–O": 3.37}, "neighbours": {"Cs": "12 O at 3.37 to 3.68 Å [6 more O at 4.10 to 4.14 Å]", "Pa": "6 O (2 at 2.15 and 4 at 2.17 Å) [PaO₆ octahedron]", "Ir": "6 O (2 at 1.89 and 4 at 1.91 Å) [IrO₆ octahedron]", "O1": "2 Ir at 1.89 Å (150° apart) and 1 Cs at 3.42 Å", "O2": "2 Pa at 2.15 Å (134° apart) and 3 Cs (1 at 3.37 and 2 at 3.68 Å)", "O3": "1 Ir at 1.91 Å, 1 Pa at 2.17 Å and 2 Cs at 3.37 and 3.61 Å"}, "shortest_distances_of_other_pairs_Å": {"Ir–Ir": 3.66, "Pa–Ir": 3.82, "Pa–Pa": 3.97}, "lowest_mixture_of_other_formulas": [{"formula": "CsIr2O6", "space_group": "Fd-3m", "share_of_atoms": 0.5, "formation_energy_eV_per_atom": -1.035, "structure_is_from": "Alexandria"}, {"formula": "CsPaO3", "space_group": "Fd-3m", "share_of_atoms": 0.278, "formation_energy_eV_per_atom": -3.303, "structure_is_from": "our own calculations"}, {"formula": "Pa2O5", "space_group": "R-3m", "share_of_atoms": 0.194, "formation_energy_eV_per_atom": -3.848, "structure_is_from": "our own calculations"}, {"formula": "O2", "space_group": "C2/m", "share_of_atoms": 0.028, "formation_energy_eV_per_atom": -0.028, "structure_is_from": "the Materials Project"}], "energy_above_that_mixture_meV_per_atom": 29}, "structure": {"cell": {"a": 7.328, "b": 7.936, "c": 10.821}, "sites": [["Cs", "4e", 0, 0.25, 0.6111], ["Pa", "4a", 0, 0, 0], ["Ir", "4c", 0.25, 0.25, 0.25], ["O", "4e", 0, 0.25, 0.2947], ["O", "4e", 0, 0.25, 0.9227], ["O", "16j", 0.2108, 0.0792, 0.1281]], "relaxed_in": "r²SCAN", "before_relaxation": {"source": "a calculated one from the Alexandria database", "space_group": "Imma", "cell": {"a": 7.39, "b": 8.004, "c": 10.956}, "sites": [["Cs", "4e", 0, 0.25, 0.6161], ["Pa", "4a", 0, 0, 0], ["Ir", "4c", 0.25, 0.25, 0.25], ["O", "4e", 0, 0.25, 0.2989], ["O", "4e", 0, 0.25, 0.9237], ["O", "16j", 0.2074, 0.0779, 0.1284]]}}, "notes_on_the_results": {"notes": ["DFT reaches this structure both by itself and after a learned potential has taken the relaxation's first steps. No distortion of lower symmetry was looked for, except any that an order of spins or orbitals brings, so the crystal may be unstable against one.", "Through its 6 O, Pa shares corners with 2 Pa (Pa–O–Pa 134°) and 4 Ir. Through its 6 O, Ir shares corners with 4 Pa and 2 Ir (Ir–O–Ir 150°). That count leaves out Cs.", "The band gap is indirect, from a point near k = (0.37, 0.01, 0.18) to Γ. The least direct gap lies at Γ. Here k is in the reciprocal axes of the conventional cell.", "Without a U, the gap in r²SCAN of a compound with moments on an open d shell can be several times too narrow."]}, "run_times": {"relaxation_and_ground_state": ["The learned potential PET-MAD, first guess at the structure, which DFT may not use (18 atoms): 20 s on 4 vCPUs (AMD EPYC).", "r²SCAN single point, 5 runs (18 atoms): from 17 s (72 k-points, light settings) to 34 s (72 k-points, spin-polarised, light settings) on 4 vCPUs (Intel Xeon), summing to 2.1 min.", "r²SCAN single point, 8 runs (spin-polarised): from 7 s (18 atoms, 72 k-points, light settings) to 51 s (36 atoms, 36 k-points, light settings) on 16 vCPUs, summing to 2.9 min.", "r²SCAN relaxation, 4 runs (spin-polarised): from 14 s (18 atoms, 48 k-points, 4 steps) to 64 s (36 atoms, 32 k-points, 7 steps) on 16 vCPUs (Intel Xeon), summing to 2.7 min.", "r²SCAN single point with band energies, 4 runs (18 atoms, spin-polarised): from 19 s (48 k-points, bands at 15 k-points) to 48 s (5×5×5 k-mesh, bands at 114 k-points) on 16 vCPUs (Intel Xeon), summing to 1.9 min.", "r²SCAN+SOC single point with band energies, 2 runs (18 atoms, 48 k-points): 24 s (with a search for the band edges over many further k-points) and 49 s (bands at 15 k-points) on 16 vCPUs.", "Together these used 2.5 vCPU-hours."]}}